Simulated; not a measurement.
{"reaction": "Si2H6 → SiH2(SiH3) + H", "what": "Loss of H from disilane as a radical, in the gas", "ligands": {"SiH3": "silyl"}, "about": "Each species is calculated as one uncharged molecule in vacuum, in its lowest form found, whatever its form in a real solid, liquid or vapour. Molecules are chosen to fill series, and some have never been made.", "series": ["Loss of H from MH3(SiH3) as a radical, in the gas", "Loss of X from Si(SiH3)X3 as a radical, in the gas", "Loss of H from SiH3Z as a radical, in the gas", "Loss of H from SiHₙ(SiH3)₄₋ₙ as a radical, in the gas"], "method": {"program": "The DFT code, in Gaussian basis sets, with all electrons and scalar relativity (X2C).", "structures": "Shapes, conformers and spins were searched with the learned potential OrbMol-v2. The lowest few of each spin were then relaxed in PBE0-D3(BJ), which also gave the harmonic vibrations. That used x2c-TZVPPall on C and H, and the energies' basis on other atoms.", "energies": "Single points on those structures, each with a search for lower electronic states, in x2c-TZVPPall (quadruple zeta from K on) with added diffuse functions, and with no counterpoise correction. Open shells are unrestricted, and so is a singlet where that lowers it. Each species has the spin that is lowest in ωB97M-V, which is the main method. ωB97M(2) is a double hybrid.", "CCSD(T)": "On restricted Hartree–Fock orbitals, in x2c-TZVPPall, plus MP2's change on going to x2c-QZVPPall with added diffuse functions. Hf to Hg instead have cc-pwCVTZ-PP and cc-pwCVQZ-PP, with core potentials. The valence is correlated, with any shells just under it, and the rest is frozen. It isn't extrapolated to a complete basis.", "thermal_terms": "An ideal gas at 1 bar, of rigid rotors with PBE0-D3(BJ)'s unscaled harmonic vibrations. The entropy of modes under about 100 cm⁻¹ is damped by Grimme's formula. Only one conformer counts, so entropies and free energies of floppy molecules are rough. All the methods share these terms, and the spin–orbit shift.", "charges_and_bond_orders": "Intrinsic charges and spin populations come from the DFT code's own form of intrinsic atomic orbitals, and bond orders are Wiberg–Mayer indices in similar orbitals.", "spin_orbit_coupling": "Only degenerate radicals' first-order lowering is counted, from their PBE0 orbitals, or for a free atom from the DFT code's built-in PBE atom."}, "check_against_measurements": "On 36 measured main-group bond enthalpies (nearly all to H, halogens or alkyls, and none of them to Ga or In), ωB97M-V is off by a mean of 10 kJ/mol (3.1%), and passes the marks that were set beforehand. Its changes between like molecules are 18% off, and 40 of the 40 clear ones have the right sign. The other methods' mean errors are PBE0-D3(BJ) 4.7% on 39, r²SCAN-D4 5.4% on 39, ωB97M(2) 3.3%, CCSD(T) 3.3% on 38. Cases that the two ωB97M functionals were probably fitted to don't count for those.", "check_of_the_search": "Of 139 random reactions that were searched again, with 2.5 times the effort and other random starts, 0 of 263 species and 2 of 32 saddles came out over 4 kJ/mol lower. The largest fall in a barrier was 41 kJ/mol (13%). The reaction enthalpies moved by a mean of 0.1 kJ/mol (0.04%). That leaves out 1 whose repeat hadn't ended.", "products_less_reactants": {"enthalpy_at_298_K_kJ_per_mol": {"ωB97M-V": 374.2, "PBE0-D3(BJ)": 353.7, "r²SCAN-D4": 354.0, "ωB97M(2)": 374.3, "CCSD(T)": 371.6}, "agreement": "The 5 values agree on its sign. They span 21 kJ/mol, or 6% of ωB97M-V's.", "its_parts_kJ_per_mol": {"ωB97M-V electronic energy": 392.8, "spin–orbit shift": 0.0, "PBE0-D3(BJ) zero-point energy": -24.5, "heating to 298 K": 5.9}, "PBE0-D3(BJ)_entropy_at_298_K_J_per_mol_K": 133, "ωB97M-V_Gibbs_energy_at_1_bar_kJ_per_mol": {"298 K": 335, "500 K": 307, "700 K": 279}, "D3(BJ)_dispersion's_part_of_PBE0's_value_kJ_per_mol": 0.7}, "the_broken_bond_in_PBE0-D3(BJ)": {"ligand": "H", "distances_Å": {"Si–H": 1.487}, "bond_order": 0.97, "relaxed_force_constant_N_per_m": 280, "ligand's_intrinsic_charge_e": -0.1, "electronic_energy_to_part_the_unrelaxed_fragments_kJ_per_mol": 373, "their_relaxation_afterwards_kJ_per_mol": {"the rest": -2, "the ligand": 0}}, "ceilings_on_the_rate": {"method": "A rough ceiling, as no path was searched: the equilibrium constant, times the rate at which the two products would rejoin if every collision of hard spheres 5 Å across did so, and at most kT/h. A barrier to rejoining, a change of spin or the need to line up makes the real rate lower, perhaps by powers of ten. It's the forward rate alone, in the high-pressure limit, so a small molecule at a reactor's pressure can be far slower, and a surface far faster. The rates aren't checked against measurements, and an error of 10 kJ/mol changes one 8-fold at 300 °C. The methods share their entropies, whose error can be tenfold too, and isn't in the spread.", "200 °C": {"log10_of_the_rate_per_s": {"ωB97M-V": -23.7, "PBE0-D3(BJ)": -21.5, "r²SCAN-D4": -21.5, "ωB97M(2)": -23.7, "CCSD(T)": -23.4}, "spread_across_methods_in_powers_of_ten": 2.3, "in_ωB97M-V": {"set_by": "the products' parting", "ΔH_kJ_per_mol": 377, "log10_of_the_prefactor_of_exp(−ΔH/RT)_per_s": 17.8}}, "300 °C": {"log10_of_the_rate_per_s": {"ωB97M-V": -16.5, "PBE0-D3(BJ)": -14.6, "r²SCAN-D4": -14.7, "ωB97M(2)": -16.5, "CCSD(T)": -16.3}, "spread_across_methods_in_powers_of_ten": 1.9, "in_ωB97M-V": {"set_by": "the products' parting", "ΔH_kJ_per_mol": 378, "log10_of_the_prefactor_of_exp(−ΔH/RT)_per_s": 17.9}}, "400 °C": {"log10_of_the_rate_per_s": {"ωB97M-V": -11.4, "PBE0-D3(BJ)": -9.8, "r²SCAN-D4": -9.9, "ωB97M(2)": -11.4, "CCSD(T)": -11.2}, "spread_across_methods_in_powers_of_ten": 1.6, "in_ωB97M-V": {"set_by": "the products' parting", "ΔH_kJ_per_mol": 378, "log10_of_the_prefactor_of_exp(−ΔH/RT)_per_s": 17.9}}}, "species": [{"species": "Si2H6", "name": "disilane", "formula": "H6Si2", "spin": "singlet", "starts_relaxed": {"by the learned potential": 16, "by DFT, until clearly higher": 4}, "in_PBE0-D3(BJ)": {"bonds_to_the_centre": [{"ligand": "H", "count": 3, "distances_Å": {"Si–H": 1.487}, "bond_order": 0.97, "relaxed_force_constant_N_per_m": 280, "ligand's_intrinsic_charge_e": -0.1}, {"ligand": "SiH3", "count": 1, "distances_Å": {"Si–Si": 2.338}, "bond_order": 1.01, "relaxed_force_constant_N_per_m": 170, "ligand's_intrinsic_charge_e": 0.0}], "angles_degrees": {"H–Si–H": [109], "H–Si–Si": [110]}, "centre's_charge_e": {"intrinsic": 0.3}, "dipole_moment_D": 0.0, "highest_filled_level_eV": -8.38, "orbital_gap_eV": 8.18, "zero_point_energy_kJ_per_mol": 127.6, "entropy_at_298_K_J_per_mol_K": 274, "strongest_harmonic_infrared_bands_[cm⁻¹,km/mol]": [[362, 36], [834, 469], [945, 149], [2204, 104], [2224, 351]], "atoms_Å": "Si 0.000 0.000 0.000; H 0.661 -0.787 -1.074; H -1.338 0.432 -0.483; H -0.184 -0.876 1.187; Si 1.300 1.860 0.560; H 1.485 2.737 -0.627; H 2.638 1.428 1.043; H 0.639 2.648 1.634"}}, {"species": "SiH2(SiH3)", "name": "dihydrido(silyl)silicon", "formula": "H5Si2", "spin": "doublet", "⟨S²⟩_in_ωB97M-V": 0.752, "starts_relaxed": {"by the learned potential": 24, "by DFT, until clearly higher": 3}, "in_PBE0-D3(BJ)": {"bonds_to_the_centre": [{"ligand": "H", "count": 2, "distances_Å": {"Si–H": 1.488}, "bond_order": 0.97, "relaxed_force_constant_N_per_m": 277, "ligand's_intrinsic_charge_e": -0.09}, {"ligand": "SiH3", "count": 1, "distances_Å": {"Si–Si": 2.324}, "bond_order": 1.03, "relaxed_force_constant_N_per_m": 167, "ligand's_intrinsic_charge_e": 0.01}], "angles_degrees": {"H–Si–H": [110], "H–Si–Si": [114]}, "centre's_charge_e": {"intrinsic": 0.16}, "centre's_intrinsic_spin_population": 0.98, "dipole_moment_D": 0.06, "highest_filled_level_eV": -6.24, "orbital_gap_eV": 3.53, "zero_point_energy_kJ_per_mol": 103.1, "entropy_at_298_K_J_per_mol_K": 292, "strongest_harmonic_infrared_bands_[cm⁻¹,km/mol]": [[857, 365], [935, 83], [2192, 147], [2216, 78], [2227, 149]], "atoms_Å": "Si 0.000 0.000 0.000; H -0.734 -1.147 0.600; H -0.280 1.240 0.774; Si 2.256 -0.399 -0.390; H 3.022 -0.633 0.865; H 2.394 -1.597 -1.258; H 2.841 0.775 -1.088"}}, {"species": "H", "name": "hydrogen atom", "formula": "H", "smiles": "[H]", "spin": "doublet", "⟨S²⟩_in_ωB97M-V": 0.75}], "run_times": ["search over shapes, conformers and spins, with the learned potential OrbMol-v2, 2 runs (7 to 8 atoms): 17 to 22 s each on 4 vCPUs (AMD EPYC).", "PBE0-D3(BJ) relaxations and vibrations, in the DFT code, 3 runs (1 to 8 atoms): 4 to 46 s each on 4 vCPUs (AMD EPYC, Intel Xeon).", "single points in four functionals, with PBE0's charges and bond orders, in the DFT code, 3 runs (1 to 8 atoms): 7 to 19 s each on 4 vCPUs (AMD EPYC, Intel Xeon).", "CCSD(T) in a triple-zeta basis, and MP2 in a quadruple-zeta one, in the DFT code, 2 runs (7 to 8 atoms): 8 to 10 s each on 8 vCPUs (AMD EPYC).", "CCSD(T) in a triple-zeta basis, and MP2 in a quadruple-zeta one, in the DFT code (1 atoms): 2 s on 4 vCPUs (AMD EPYC).", "PBE0-D3(BJ) single points of the two unrelaxed fragments, in the DFT code (7 atoms): 4 s on 4 vCPUs (AMD EPYC)."]}